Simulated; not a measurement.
{"material": "amorphous As₃₀Ge₁₅Sb₁₃Te₄₂", "family": "selector and phase-change alloys", "design": {"base": "Te", "second": "Ge", "second_percent": 15, "third": "As", "third_percent": 30, "fourth": "Sb", "fourth_percent": 13}, "nominal_atomic_percent": {"As": 30.0, "Ge": 15.0, "Sb": 13.0, "Te": 42.0}, "method": "One cell of this glass, which learned potentials quenched from the melt and DFT then relaxed. One cell's values scatter about the glass's. The melts were cooled under a load, which was chosen to bring six trial glasses near their measured densities. So fast a quench leaves more disorder than a real glass has, and the composition may really crystallise or unmix. VASP then calculated the cells in r²SCAN+rVV10 at one k-point, without spin. A cell counts as relaxed if no force is over 0.15 eV/Å. A learned potential proposes how the ions follow a strain or a field, and directions in which it slides are pinned. That can leave one cell's modulus a fifth too high. The moduli are Voigt's averages, an upper bound. Neighbours are counted within 0.4 Å of the sum of their covalent radii but not across four-membered rings, and their means are over the atoms. The mean bond length averages each kind of bond's median. The formation energy is from the elements' crystals and molecules, whose runs had their own cutoff and k-meshes, with no correction. The electrons' responses are plain r²SCAN's. The spectrum is of independent electrons on a finer mesh, with the empty bands raised by HSE06's shift. Tauc's line is fitted where α is 100,000 to 400,000 per cm. The index is at 1550 nm, from that spectrum alone. The index leaves out the defects' absorption, below the Tauc gap or under 0.25 eV in r²SCAN. A nearly gapless cell's index can be a fifth from the others'.", "check_against_measurements": {"summary": "Against measurements on chalcogenide films and glasses, this method's mean error, and its root-mean-square error in a change, were: density 3% low and 4% (32 cases, and 1 with no value); Young's modulus 14% low and 20% (32 cases); index 7% high and 11% (18 cases); dielectric constant κ 4% high and 24% (8 cases, and 2 with no value); Tauc gap 22% low and 29% (27 cases). Over amorphous materials of all sorts, they were 1% high and 2% for 50 bond lengths, and 1% high and 13% for 53 coordination numbers. Between like materials the Tauc gap did no better than predicting no change. There were too few cases to judge dielectric constant κ. No formation energy or thermal conductivity was compared.", "properties": {"density": {"bar": "met", "least_change_taken_as_resolved": "10%"}, "Young's modulus": {"bar": "missed, with an error in a change of 20%, against a bar of 13% and 44% for predicting no change", "least_change_taken_as_resolved": "22%"}, "refractive index": {"bar": "missed, with an error in a change of 11%, against a bar of 3.5% and 22% for predicting no change", "least_change_taken_as_resolved": "13%"}, "mean bond length": {"bar": "missed, with an error in a change of 2.7% among films, against a bar of 2% and 22% for predicting no change", "least_change_taken_as_resolved": "4%"}, "mean coordination number": {"bar": "missed, with an error in a change of 13% (15% among films), against a bar of 10% and 69% for predicting no change", "least_change_taken_as_resolved": "17%"}}, "failed": {"Tauc gap, between like materials": "an error in a change of 29%, against a bar of 9% and 24% for predicting no change"}}, "atoms_in_the_cell": {"As": 29, "Ge": 15, "Sb": 13, "Te": 41}, "density_g_per_cm3": 5.378, "youngs_modulus_gpa": 21.609, "mean_coordination": 2.776, "mean_bond_length_angstrom": 2.655, "formation_energy_ev_per_atom": 0.065, "bulk_modulus_gpa": 17.183, "shear_modulus_gpa": 8.373, "failures": [], "structure_from_the_learned_potential": {"cubic_cell_side_angstrom": 14.421, "positions_angstrom": {"As": [[10.678, 8.611, 14.348], [6.715, 4.808, 13.457], [1.256, 3.324, 1.157], [0.4, 10.568, 8.15], [8.113, 1.473, 3.325], [3.353, 4.625, 1.307], [13.377, 14.038, 10.079], [7.203, 7.226, 13.471], [10.304, 0.81, 4.343], [0.654, 3.97, 13.27], [9.32, 4.656, 8.055], [3.87, 11.438, 0.463], [14.289, 7.042, 14.126], [8.865, 3.591, 2.249], [11.729, 2.79, 4.74], [8.923, 2.578, 6.718], [5.029, 8.1, 14.113], [13.891, 12.189, 11.677], [4.769, 2.723, 1.86], [11.893, 6.516, 0.039], [12.564, 3.283, 2.473], [13.251, 13.48, 5.892], [13.377, 1.542, 6.201], [0.243, 6.938, 2.131], [1.408, 11.472, 4.98], [7.153, 5.75, 7.547], [0.252, 4.536, 3.012], [12.585, 3.66, 13.286], [0.068, 9.491, 13.874]], "Ge": [[7.254, 1.647, 8.287], [7.223, 7.18, 11.021], [1.865, 10.043, 1.053], [14.392, 13.006, 8.022], [11.487, 6.204, 2.583], [2.318, 13.731, 5.073], [13.184, 10.606, 9.937], [4.461, 1.417, 14.225], [1.041, 7.268, 8.241], [8.748, 10.07, 3.7], [5.367, 11.899, 3.969], [8.039, 8.106, 7.761], [0.786, 1.529, 12.994], [6.655, 4.294, 1.444], [4.246, 4.827, 13.415]], "Sb": [[13.88, 0.94, 1.964], [4.998, 1.624, 6.854], [12.427, 10.368, 0.936], [10.654, 13.261, 6.687], [10.687, 8.559, 7.695], [7.764, 12.549, 10.753], [8.65, 14.312, 1.209], [14.378, 3.454, 8.979], [5.06, 10.356, 12.682], [2.776, 4.808, 5.95], [10.45, 9.276, 11.774], [7.96, 6.178, 4.476], [4.387, 11.955, 8.666]], "Te": [[2.299, 14.368, 14.402], [7.81, 12.537, 4.468], [5.885, 5.3, 9.798], [12.903, 8.403, 3.473], [3.34, 7.024, 12.417], [7.757, 2.492, 10.723], [7.03, 8.789, 5.391], [2.561, 8.096, 2.625], [9.367, 0.352, 11.52], [12.048, 3.709, 10.73], [1.202, 1.615, 4.526], [9.104, 7.276, 2.154], [3.981, 2.687, 11.971], [3.475, 7.266, 7.003], [5.055, 13.459, 11.038], [11.596, 13.708, 2.66], [1.429, 5.461, 10.26], [6.662, 9.36, 9.585], [5.631, 6.303, 2.776], [10.634, 6.044, 6.204], [0.703, 11.897, 2.489], [3.265, 3.33, 8.314], [9.721, 6.66, 10.702], [9.333, 2.306, 14.35], [7.557, 13.505, 7.958], [10.924, 1.414, 8.019], [4.319, 14.187, 3.51], [3.807, 10.535, 5.615], [12.983, 8.22, 10.855], [10.825, 11.554, 9.115], [5.392, 10.079, 2.097], [7.732, 10.874, 13.42], [5.572, 3.681, 5.114], [14.241, 5.369, 6.647], [6.16, 13.896, 14.312], [2.301, 10.499, 9.987], [12.701, 0.96, 13.602], [10.937, 10.142, 5.304], [11.58, 12.03, 12.953], [1.192, 0.948, 10.534], [2.485, 14.003, 7.728]]}}, "structure_relaxed_by_dft": {"cubic_cell_side_angstrom": 14.599, "positions_angstrom": {"As": [[10.839, 8.766, 14.434], [6.656, 4.936, 13.747], [1.132, 3.412, 1.078], [0.484, 10.756, 8.088], [8.109, 1.364, 3.189], [3.216, 4.737, 1.217], [13.747, 14.152, 10.218], [7.06, 7.362, 13.776], [10.296, 0.781, 4.364], [0.64, 4.173, 13.363], [9.471, 4.713, 8.294], [3.886, 11.572, 0.682], [14.429, 7.088, 14.439], [8.784, 3.584, 2.348], [11.773, 2.752, 4.771], [9.114, 2.625, 6.967], [4.806, 8.125, 14.373], [14.296, 12.229, 11.719], [4.613, 2.849, 1.87], [11.986, 6.643, 0.072], [12.547, 3.334, 2.483], [13.489, 13.715, 6.01], [13.522, 1.6, 6.229], [0.118, 7.02, 2.282], [1.241, 11.833, 4.961], [7.282, 5.759, 7.726], [0.124, 4.547, 2.997], [12.734, 3.831, 13.24], [0.186, 9.502, 14.122]], "Ge": [[7.489, 1.673, 8.59], [7.225, 7.21, 11.302], [1.901, 10.087, 1.285], [0.15, 13.234, 8.092], [11.535, 6.321, 2.642], [2.329, 14.039, 5.055], [13.454, 10.742, 9.93], [4.449, 1.494, 14.412], [1.281, 7.287, 8.294], [8.657, 10.26, 3.881], [5.374, 12.065, 4.04], [8.1, 8.14, 7.939], [0.829, 1.691, 13.05], [6.56, 4.363, 1.55], [4.18, 4.906, 13.529]], "Sb": [[13.848, 0.99, 1.887], [5.322, 1.511, 6.996], [12.622, 10.528, 0.755], [10.834, 13.503, 6.923], [10.775, 8.534, 7.747], [7.905, 12.526, 11.0], [8.796, 0.06, 0.875], [0.089, 3.507, 8.85], [4.908, 10.44, 13.013], [3.204, 4.823, 5.878], [10.681, 9.226, 11.805], [7.92, 6.365, 4.502], [4.513, 12.012, 8.596]], "Te": [[2.235, 0.073, 14.581], [7.72, 12.637, 4.904], [5.992, 5.277, 9.955], [12.926, 8.489, 3.588], [3.362, 7.09, 12.418], [7.937, 2.435, 11.086], [7.038, 8.921, 5.604], [2.312, 8.24, 3.099], [9.471, 0.219, 11.807], [12.336, 3.975, 10.664], [1.14, 1.687, 4.51], [9.167, 7.478, 2.246], [4.014, 2.733, 12.105], [3.732, 7.287, 7.088], [5.187, 13.437, 11.017], [11.7, 13.876, 2.733], [1.602, 5.411, 10.266], [6.765, 9.38, 9.802], [5.521, 6.318, 2.961], [10.867, 5.989, 6.41], [0.677, 12.13, 2.435], [3.434, 3.241, 8.247], [9.757, 6.597, 11.127], [9.453, 2.631, 14.56], [7.901, 13.751, 8.174], [11.163, 1.425, 8.23], [4.365, 14.367, 3.499], [3.588, 10.636, 5.407], [13.211, 8.316, 10.797], [11.094, 11.713, 9.234], [5.77, 10.413, 2.052], [7.619, 10.946, 13.57], [5.95, 3.561, 5.229], [0.17, 5.392, 6.599], [6.168, 14.145, 14.444], [2.416, 10.544, 9.855], [12.886, 1.147, 13.623], [10.929, 10.169, 5.41], [11.984, 12.192, 12.992], [1.347, 0.972, 10.634], [2.7, 14.17, 7.742]]}}, "run_times": ["melt and quench on a learned NEP in LAMMPS, and an anneal on PET-MAD-S 1.6, 6 runs (98 to 102 atoms): 833 to 956 s each on 4 vCPUs (AMD EPYC).", "r²SCAN+rVV10 relaxation in VASP, 6 runs (98 to 102 atoms): 695 to 1,031 s each on 16 vCPUs (AMD EPYC, Intel Xeon).", "r²SCAN response to a field in VASP, 4 runs (98 to 102 atoms): 1,683 to 10,048 s each on 16 vCPUs (AMD EPYC, Intel Xeon).", "r²SCAN+rVV10 force constants in VASP, 3 runs (98 to 102 atoms): 656 to 1,275 s each on 16 vCPUs (AMD EPYC).", "r²SCAN+rVV10 elastic constants in VASP, 6 runs (98 to 102 atoms): 609 to 1,446 s each on 16 vCPUs (AMD EPYC, Intel Xeon).", "HSE06 levels in VASP, 4 runs (98 to 102 atoms): 184 to 225 s each on 16 vCPUs (AMD EPYC, Intel Xeon).", "r²SCAN optical spectrum in VASP, 4 runs (98 to 102 atoms): 418 to 759 s each on 16 vCPUs (AMD EPYC, Intel Xeon)."]}